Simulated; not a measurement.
{"formula": "Fe2IrCl8", "space_group": "Cm", "property": "electric field gradients and quadrupole couplings", "method": {"name": "r²SCAN+U+rVV10 (U = 2.5 eV on Fe)", "program": "dft", "known_error": "These runs use the DFT code's usual PAW data, as the ground state did."}, "notes": ["The gradients are for atoms at rest. Vzz is the tensor's principal value of largest size. A coupling is the size of eQVzz/h, for the isotope's tabulated quadrupole moment Q (Stone, IAEA, INDC(NDS)-0833, 2021). A site's number counts its element's sites in the structure's order.", "Spin–orbit coupling is left out, which can move the gradients at and beside Ir. In our tests it moved some heavy elements' by next to nothing, and Bi's in Bi₂Se₃ by over half.", "The gradients are those of the magnetic state, whose order, uneven filling of the orbitals or slight distortion can give a site a gradient or an asymmetry that the structure's symmetry forbids. Where it makes a site's atoms differ, the largest is given. An NQR line leaves out the hyperfine field of that order, which would split it.", "The remaining notes are on the crystal's structure and ground state.", "In our tests on five chlorides and bromides, the gap in r²SCAN with a U was up to 1.5 eV too narrow.", "r²SCAN+U+rVV10 can choose the wrong magnetic order, or give one to a crystal that really has none.", "With a U, an order of the d orbitals can distort a crystal far more than it really does."], "caution": "Some of these results are doubtful; see the notes after them.", "structure": {"cell": {"a": 13.122, "b": 6.914, "c": 5.989, "beta": 90.46}, "sites": [["Fe", "2a", 0, 0, 0], ["Fe", "2a", 0.3192, 0, 0.8604], ["Ir", "2a", 0.1478, 0, 0.4288], ["Cl", "2a", 0.3048, 0, 0.2458], ["Cl", "2a", 0.4803, 0, 0.7603], ["Cl", "2a", 0.8411, 0, 0.0868], ["Cl", "2a", 0.9921, 0, 0.6209], ["Cl", "4b", 0.083, 0.2416, 0.1847], ["Cl", "4b", 0.2155, 0.2324, 0.6705]], "relaxed_in": "r²SCAN+U+rVV10 (U = 2.5 eV on Fe)", "starting_structure": "a calculated one from the Alexandria database"}, "values": {"sites": {"Fe1": {"Vzz_1e21_V_per_m2": 3.18, "asymmetry": 0.68}, "Fe2": {"Vzz_1e21_V_per_m2": 15.9, "asymmetry": 0.52}, "Ir": {"Vzz_1e21_V_per_m2": 3.36, "asymmetry": 0.3, "Vzz_axis": "at 45° to its shortest bond (to Cl)", "isotope": "191Ir", "quadrupole_coupling_size_MHz": 66.3, "highest_NQR_line_MHz": 33.7}, "Cl1": {"Vzz_1e21_V_per_m2": 20.5, "asymmetry": 0.56, "isotope": "35Cl", "quadrupole_coupling_size_MHz": 40.4, "highest_NQR_line_MHz": 21.2}, "Cl2": {"Vzz_1e21_V_per_m2": 8.24, "asymmetry": 0.08, "isotope": "35Cl", "quadrupole_coupling_size_MHz": 16.3, "highest_NQR_line_MHz": 8.15}, "Cl3": {"Vzz_1e21_V_per_m2": 9.55, "asymmetry": 0.01, "isotope": "35Cl", "quadrupole_coupling_size_MHz": 18.9, "highest_NQR_line_MHz": 9.43}, "Cl4": {"Vzz_1e21_V_per_m2": 16.5, "asymmetry": 0.91, "isotope": "35Cl", "quadrupole_coupling_size_MHz": 32.6, "highest_NQR_line_MHz": 18.4}, "Cl5": {"Vzz_1e21_V_per_m2": -15.7, "asymmetry": 0.64, "isotope": "35Cl", "quadrupole_coupling_size_MHz": 31.0, "highest_NQR_line_MHz": 16.5}, "Cl6": {"Vzz_1e21_V_per_m2": 19.4, "asymmetry": 0.6, "isotope": "35Cl", "quadrupole_coupling_size_MHz": 38.3, "highest_NQR_line_MHz": 20.3}}}, "ground_state": {"method": "r²SCAN+U+rVV10", "program": "dft", "energy_above_hull_meV_per_atom": 108, "magnetic_order": "antiferromagnetic"}, "notes_on_the_results": {"notes": ["By Löwdin's projections in the DFT code, Ir's d orbitals hold 7.64 electrons, and dxy + dx²−y² − (dxz + dyz)/2 − dz² is +0.04, with z along the axis of Vzz. These counts move charge from anions to cations, so they compare only between sites with like neighbours, and to about 0.03 electron. A positive imbalance makes Vzz more positive, but uneven p orbitals, which aren't counted, often outweigh it.", "The gradient at Ir is less sure than the known error says.", "Where the asymmetry is near 1, Vzz's sign and axis say little.", "The remaining notes are on the crystal's structure and ground state.", "The crystal's relaxation began in space group C2/m with 11 atoms in the primitive cell, and didn't keep that symmetry.", "The electrons with a U may settle in several states, and this is the lowest that a search found in this cell."]}, "run_times": {"this_property": ["r²SCAN+U+rVV10 single point with electric field gradients (22 atoms, 80 k-points, spin-polarised): 61 s on 16 vCPUs (Intel Xeon).", "r²SCAN+U+rVV10 single point (22 atoms, 80 k-points, spin-polarised): 1.7 min on 16 vCPUs (Intel Xeon).", "Together these used 44 vCPU-minutes."]}}